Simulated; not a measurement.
{"formula": "BaFeP2O7", "space_group": "P2_1/c", "property": "orbital make-up of the electronic states", "method": {"name": "r²SCAN+U (U = 2.5 eV on Fe), with Löwdin's projections of the states", "program": "our DFT code", "known_error": "In our tests on eleven compounds of Cr to Ni, VASP's U, which acts on other orbitals than our DFT code's, gave the d states 1 to 9 points more of the valence edge, in one made the lowest empty state another band's, and moved the d states' centre up by up to 0.4 eV and the anion's p down by up to 0.6 in the five where those were compared, while another choice of orbitals often changes a share by 10 to 60% of itself."}, "notes": ["Our DFT code projects the states on free atoms' orbitals, made orthogonal by Löwdin's method, and our own script averages over energy, so counts and shares are approximate.", "A shell's centre is the mean energy of the middle 80% of its filled states, over all its element's atoms, and its marks are the means around their 10% and 90% points. Its count includes its share of the bonds, so a formally empty shell has one too.", "Energies are from the valence-band top, and states are counted down to −12 eV, or −17 for Ba 5p. A shell may have gaps between its marks, so its centre is a mean and needn't be a level. Weight in a distant band can pull a mark far out, and the centre too.", "The U lowers the filled states of the shell that it acts on and raises the empty ones, so these figures depend on its size.", "The shares of the highest filled and the lowest empty state are means over any states that are degenerate with them. Those within 0.3 eV can differ, since a flatter band nearby can outweigh that state.", "The rest of the states lies in shells that aren't named, such as most elements' outer s, or in no orbital, as between the atoms. Most metals' empty p shells aren't projected on, so their neighbours' counts and shares take in part of that weight.", "The empty d shell of Ba is projected on for the shares, and not for the counts.", "The d shell of Ba is wide enough to take in part of the neighbours' states, so its weight in the filled states can be too high.", "These states are calculated without spin–orbit coupling, which would split Ba 5p.", "The remaining notes are on the crystal's structure and ground state.", "In our tests on oxides, the gap in r²SCAN with a U missed measured ones by 0.5 eV on average, and was about as often too wide as too narrow.", "r²SCAN+U can choose the wrong magnetic order, or give one to a crystal that really has none."], "caution": "Some of these results are doubtful; see the notes after them.", "values": {"filled_shells": {"Ba 5p": {"electrons_per_atom": 5.9, "centre_eV": -11.44, "lower_mark_eV": -11.7, "upper_mark_eV": -9.6}, "Fe 3d": {"electrons_per_atom": 6.2, "centre_eV": -3.26, "lower_mark_eV": -6.0, "upper_mark_eV": -0.3}, "P 3p": {"electrons_per_atom": 1.1, "centre_eV": -6.68, "lower_mark_eV": -10.2, "upper_mark_eV": -3.9}, "O 2p": {"electrons_per_atom": 5.1, "centre_eV": -4.3, "lower_mark_eV": -8.0, "upper_mark_eV": -2.1}}, "shares_within_0.3_eV_of_the_valence_band_top_percent": {"Fe 3d": 89, "O 2p": 7, "the rest": 3}, "shares_within_0.3_eV_of_the_conduction_band_bottom_percent": {"Fe 3d": 93, "O 2p": 3, "Ba 5d": 1, "P 3p": 1, "the rest": 2}, "shares_of_the_highest_filled_state_percent": {"Fe 3d": 89, "O 2p": 8, "the rest": 3}, "shares_of_the_lowest_empty_state_percent": {"Fe 3d": 92, "O 2p": 3, "Ba 5d": 2, "P 3p": 1, "the rest": 2}}, "structure": {"cell": {"a": 5.584, "b": 8.425, "c": 13.915, "beta": 112.37}, "sites": [["Ba", "4e", 0.0625, 0.1409, 0.2827], ["Fe", "4e", 0.4227, 0.1576, 0.6081], ["P", "4e", 0.2029, 0.6898, 0.0154], ["P", "4e", 0.4161, 0.5488, 0.6594], ["O", "4e", 0.0643, 0.1667, 0.4817], ["O", "4e", 0.2116, 0.6722, 0.9077], ["O", "4e", 0.2835, 0.6279, 0.546], ["O", "4e", 0.2962, 0.0776, 0.8038], ["O", "4e", 0.2971, 0.6261, 0.7305], ["O", "4e", 0.3416, 0.1257, 0.1456], ["O", "4e", 0.406, 0.5869, 0.0973]], "relaxed_in": "r²SCAN+U (U = 2.5 eV on Fe)", "starting_structure": "a guess, made by putting other elements into another crystal's structure, and relaxing or resizing it with learned potentials"}, "ground_state": {"method": "r²SCAN+U", "program": "our DFT code", "energy_above_hull_meV_per_atom": 0, "magnetic_order": "antiferromagnetic"}, "notes_on_the_results": {"notes": ["What a shell has below the lowest energy that is counted, as in the 2s bands of N, O and F, is left out, so its count can be short. That limit may run through a band here, so the marks and centres of P 3p may depend on it.", "The highest energy at which Ba 5p holds most of the states is −11.29 eV, and the next band begins 0.20 eV above that.", "The remaining notes are on the crystal's structure and ground state.", "The electrons with a U may settle in several states, and this is the lowest that a search found in this cell."]}, "run_times": {"this_property": ["Our DFT code, r²SCAN+U single point with density of states, 2 runs (44 atoms, 45 k-points, 350-point k-mesh for the density of states, spin-polarised): 11 to 17 min each on 16 vCPUs (AMD EPYC).", "Of these, the runs added for the analysis of the shells (methods run: r²SCAN+U) used 4.5 vCPU-hours.", "Of these, the runs added for the analysis of the band edges (methods run: r²SCAN+U) used 2.8 vCPU-hours.", "A calculation may also rest on runs that weren't added for it."]}}